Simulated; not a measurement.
{"property": "the formation energy and dipole of a step, from a vicinal face", "crystal": "bcc W", "terrace": "(211)", "step": "the step along [01-1] (that of faces tilted towards (111))", "vicinal_face": "(433)", "PBEsol_sizes_ang": {"terraces' width": 6.38, "step's period": 4.46, "step's height": 1.29}, "series": ["The step along [01-1] (that of faces tilted towards (111)) on W(211), by the terraces' width", "The step along [01-1] (that of faces tilted towards (111)) between (211) terraces, on the (433) faces of bcc crystals, by the crystal"], "method": "Plane-wave PAW DFT in VASP 6.6.1, in r²SCAN+rVV10, PBEsol, RPBE and LDA, with the dataset W_sv (made for PBE), a cutoff of 400 eV and 0.3 eV of first-order Methfessel–Paxton smearing, from which the energies are extrapolated to none. In rVV10, b is 11.95. PBEsol relaxed the atoms, keeping their symmetry, until no force passed 0.009 eV/Å, with rough real-space projectors and 27 k-points in the whole zone. Each method's energy is a single point on that structure, stretched to the method's own bulk lattice, on 135 k-points in PBEsol and as dense a mesh in the others. Each slab's energy includes a small correction for the truncation of its Ewald sum. The runs have no spin. There is no spin–orbit, zero-point or thermal term. No reconstruction was tried, though some real faces and edges have one.", "definitions": "A vicinal face is a regular staircase of terraces and steps, each one layer high. The step's energy is the face's energy less that of its terraces, for each period or length of step, so it includes the steps' interaction at this spacing. The terraces' part is read from a straight line through the energies of relaxed flat slabs of 6 to 20 layers, whose single points have 910 k-points, at as many W atoms for the area projected on the terrace. That fit, and the mean that gives the terrace's work function, weight the thicker slabs more. No rotation maps this terrace onto itself, so of two steps that descend opposite ways along its mirror line, only the sum of the energies is free of convention. Each one's own depends on our counting the terraces' area by perpendicular projection. The dipole is the fall in the work function from the flat terrace's, times the face's area for each period of step and the vacuum's permittivity, and is positive with its positive end outward. Each slab was cut from the bulk crystal with a centre of inversion, so that its two faces are alike, and no atom is held. Lengths are in Å, and atoms are listed from the outermost in. Neighbours are those within 3.28 Å as cut. An atom's move and the mean change in its distances to them are from the slab as cut. Its d centre is the mean energy of its filled d states, relative to the Fermi level.", "known_errors": "This method missed our check against 13 measured step energies, some of which are free energies at high temperature. r²SCAN+rVV10's median error was 17% (PBEsol 11%, LDA 14%, RPBE 41%), within our mark of 20%, but only 61% of clearly different pairs came in the right order, where we asked for 80%. Its eight values on Cu, Ag, Pt and Pb were all within 20%, and two on TiN(100) within 31%. On Nb(110) it was five times the measured value, whose surface probably held oxygen. Its dipoles were 28% under the measured one on Cu(111), and 76% under on Pt(111). In PBEsol tests, steps' energies on Cu(111), Cu(100), Ru(0001), Mo(110) and Ir(111) stayed within ±1.5% in slabs 16 to 24 Å thick. Al's were up to 17% higher at 18 Å than at 24 Å with a denser k-mesh and wider smearing, and their dipoles were up to 3.5 times as large, or of the other sign. From 24 to 36 Å, four of Al's then stayed within ±3%, though their dipoles still moved by 10 to 28%. One on Ir(110) varied by ±9% from 18 to 30 Å, one on Pb(100) by ±10% from 18 to 24 Å, and one on Pb(111) by ±13% from 18 to 36 Å. On wide terraces of Cu and Ag, a k-mesh 1.7 times as dense each way moved them by 1 to 3%. Relaxing in each method moved those on Cu, Ru, Mo and TiN(100) by at most 0.5%. None of 13 steps found a lower structure when shaken in a cell twice as long.", "step_energy_meV_per_period": {"r²SCAN+rVV10": 395, "PBEsol": 379, "RPBE": 340, "LDA": 385}, "step_energy_meV_per_ang": {"r²SCAN+rVV10": 88.2, "PBEsol": 84.8, "RPBE": 75.2, "LDA": 86.7}, "agreement": "The methods agree on its sign, and their range is 15% of their mean.", "changes_in_PBEsol's_energy_per_period_in_numerical_checks": {"a slab about 13 Å thick in place of 18": "+62 meV (16%)", "a k-mesh about 1.25 times as coarse each way": "-6 meV (2%)", "the two flat slabs of the nearest thicknesses in place of the line through all": "-7 meV (2%)"}, "trial_with_spin": "In r²SCAN+rVV10, on the relaxation's k-mesh and begun with 1 μB on each transition-metal atom, the thinner slab kept no moment over 0.05 μB.", "vicinal_face's_surface_energy_J_per_m2": {"r²SCAN+rVV10": 4.228, "PBEsol": 3.943, "RPBE": 3.408, "LDA": 4.002}, "vicinal_face's_work_function_eV": {"r²SCAN+rVV10": 4.23, "PBEsol": 4.19, "RPBE": 3.97, "LDA": 4.38}, "step_dipole_debye_per_period": {"r²SCAN+rVV10": 0.172, "PBEsol": 0.174, "RPBE": 0.171, "LDA": 0.17}, "change_in_PBEsol's_dipole_on_the_thinner_slab": "-0.015 debye (8%)", "in_PBEsol": {"missing_neighbours_per_period_beyond_the_terraces'": 1.33, "estimate_from_the_terrace's_energy_and_square_roots_of_neighbour_counts_meV_per_period": 545, "fall_in_the_step's_energy_by_relaxation_meV_per_period": 194, "slab": {"face": "(433)", "atoms": {"W": 33}, "thickness_in_the_terrace's_layers": 14.1, "cell_ang": [[4.464, 0.0, 0.0], [2.232, 6.507, 0.0], [0.0, 0.0, 29.3]], "upper_face's_atoms_that_lack_neighbours": ["W at 4.46 3.79 23.05; 7 neighbours; moved by +0.00 -0.04 -0.26; bonds -4.5%; d centre -2.12 eV", "W at 4.46 1.13 22.61; 8 neighbours; moved by +0.00 -0.02 -0.16; bonds -3.1%; d centre -2.26 eV", "W at 2.23 4.94 22.16; 10 neighbours; moved by +0.00 -0.04 -0.07; bonds -1.8%; d centre -2.61 eV", "W at 2.23 2.28 21.70; 12 neighbours; moved by +0.00 -0.01 +0.01; bonds -1.3%; d centre -2.78 eV", "W at 4.46 6.14 21.27; 13 neighbours; moved by +0.00 +0.02 +0.12; bonds -0.6%; d centre -2.80 eV"]}}, "terrace's_surface_energy_J_per_m2": {"r²SCAN+rVV10": 4.093, "PBEsol": 3.81, "RPBE": 3.29, "LDA": 3.864}, "terrace's_work_function_eV": {"r²SCAN+rVV10": 4.45, "PBEsol": 4.42, "RPBE": 4.19, "LDA": 4.61}, "bulk_lattices_ang": {"r²SCAN+rVV10": {"a": 3.168}, "PBEsol": {"a": 3.156}, "RPBE": {"a": 3.198}, "LDA": {"a": 3.142}}, "doubts": ["Some of these results are doubtful; see the notes after them."], "notes_on_the_results": {"doubts": ["A numerical check moves PBEsol's 379 meV by 62 meV, so the values may be off by about as much."]}, "run_times": ["r²SCAN+rVV10 fit of a bulk lattice, in VASP (1 atoms): 93 s on 16 vCPUs (AMD EPYC).", "PBEsol fit of a bulk lattice, in VASP (1 atoms): 35 s on 16 vCPUs (AMD EPYC).", "RPBE fit of a bulk lattice, in VASP (1 atoms): 32 s on 16 vCPUs (AMD EPYC).", "LDA fit of a bulk lattice, in VASP (1 atoms): 31 s on 16 vCPUs (AMD EPYC).", "PBEsol relaxation of a slab, in VASP (33 atoms): 428 s on 32 vCPUs (AMD EPYC).", "r²SCAN+rVV10 single point of a slab, in VASP (33 atoms): 1,911 s on 32 vCPUs (AMD EPYC).", "PBEsol relaxation of a slab, in VASP, 16 runs (6 to 24 atoms): 244 to 3,998 s each on 16 vCPUs (AMD EPYC, Intel Xeon).", "r²SCAN+rVV10 single point of a slab, in VASP, 16 runs (6 to 24 atoms): 449 to 5,582 s each on 16 vCPUs (AMD EPYC).", "PBEsol single point of a slab, in VASP, 2 runs (33 atoms): 494 to 1,121 s each on 32 vCPUs (AMD EPYC).", "PBEsol single point of a slab, in VASP, 16 runs (6 to 24 atoms): 238 to 2,689 s each on 16 vCPUs (AMD EPYC).", "RPBE single point of a slab, in VASP (33 atoms): 1,174 s on 32 vCPUs (AMD EPYC).", "RPBE single point of a slab, in VASP, 15 runs (6 to 20 atoms): 147 to 3,346 s each on 16 vCPUs (AMD EPYC, Intel Xeon).", "LDA single point of a slab, in VASP (33 atoms): 847 s on 32 vCPUs (AMD EPYC).", "LDA single point of a slab, in VASP, 19 runs (6 to 20 atoms): 195 to 3,162 s each on 16 vCPUs (AMD EPYC, Intel Xeon)."]}